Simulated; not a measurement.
{"formula": "Ag2AuPSe4", "space_group": "I-4", "property": "relaxed structure and formation energy", "method": {"name": "r²SCAN+rVV10", "program": "dft", "known_error": "On compounds with a large volume per atom in our tests, it missed measured formation enthalpies by 0.06 eV per atom and volumes by 1.7% on average. Its competing phases and elements may have used one too. Put on one zero, their energies agreed within 0.13 meV per atom in nine of ten, but about one magnetic run in fifty ended in another state."}, "notes": ["A learned potential took the relaxation's first steps, and DFT finished it. No distortion of lower symmetry was looked for, except any that an order of spins or orbitals brings, so the crystal may be unstable against one.", "The values with spin–orbit coupling rest on a further run, with no atom moved. All the others leave it out.", "The hull is built from a list of measured and predicted phases of these elements, in the same method. Most of those were relaxed by a learned potential and then loosely by DFT, which in a few left the potential's cell as it was.", "In our tests the cohesive energies of 22 transition metals missed by 0.4 eV per atom on average, and a compound carries its elements' errors in proportion.", "A label such as Ag1 counts that element's sites, in the structure's order.", "The formation energy is relative to fcc Ag, fcc Au, black P (measured enthalpies usually start from red P or else from white P, which lies higher) and trigonal Se.", "Our list of phases has no other structure of this formula, so none was compared.", "r²SCAN+rVV10 puts Cu's and Ag's filled d levels too high, so such a compound's gap is typically 0.6 to 1.1 eV too narrow, and can close."], "caution": "Some of these results are doubtful; see the notes after them.", "values": {"formation_energy_eV_per_atom": -0.038, "energy_above_hull_meV_per_atom": 106, "cohesive_energy_eV_per_atom": 3.1, "band_gap_eV": 0.24, "gap_is_direct": true, "least_direct_gap_eV": 0.24, "density_g_per_cm3": 6.44, "volume_Å3_per_atom": 24.46, "magnetic_order": "none", "formation_energy_with_spin_orbit_eV_per_atom": -0.032, "band_gap_with_spin_orbit_eV": 0.19, "least_direct_gap_with_spin_orbit_eV": 0.2, "dimensions_of_bonding": 3, "is_polar": false, "nearest_neighbours_Å": {"P–Se": 2.25, "Au–Se": 2.57, "Ag–Se": 2.61}, "neighbours": {"Ag1": "4 Se at 2.61 Å [AgSe₄ tetrahedron]", "Ag2": "4 Se at 2.68 Å [AgSe₄ tetrahedron, angles 103 to 123°]", "Au": "4 Se at 2.57 Å [AuSe₄ tetrahedron]", "P": "4 Se at 2.25 Å", "Se": "1 P at 2.25 Å, 1 Au at 2.57 Å and 2 Ag at 2.61 and 2.68 Å"}, "lowest_mixture_of_other_formulas": [{"formula": "Ag2PSe3", "space_group": "P2_12_12_1", "share_of_atoms": 0.75, "formation_energy_eV_per_atom": -0.162, "structure_is_from": "the Materials Project"}, {"formula": "AuSe", "space_group": "C2/m", "share_of_atoms": 0.25, "formation_energy_eV_per_atom": -0.088, "structure_is_from": "the Materials Project"}], "energy_above_that_mixture_meV_per_atom": 106}, "structure": {"cell": {"a": 5.935, "c": 11.111}, "sites": [["Ag", "2a", 0, 0, 0], ["Ag", "2c", 0, 0.5, 0.25], ["Au", "2b", 0, 0, 0.5], ["P", "2d", 0, 0.5, 0.75], ["Se", "8g", 0.2172, 0.2775, 0.6348]], "relaxed_in": "r²SCAN+rVV10", "before_relaxation": {"source": "a calculated one from the Alexandria database", "space_group": "I-4", "cell": {"a": 5.995, "c": 11.442}, "sites": [["Ag", "2a", 0, 0, 0], ["Ag", "2c", 0, 0.5, 0.25], ["Au", "2b", 0, 0, 0.5], ["P", "2d", 0, 0.5, 0.75], ["Se", "8g", 0.2169, 0.2768, 0.6349]]}}, "notes_on_the_results": {"notes": ["With a gap as narrow as this crystal's, r²SCAN+rVV10 can put the wrong valley lowest, as it does in Ge.", "Through its 4 Se, each Ag shares corners with 4 Ag (Ag–Se–Ag 101°), 4 Au and 4 P. Through its 4 Se, Au shares corners with 8 Ag and 4 P. Through its 4 Se, P shares corners with 8 Ag and 4 Au.", "No moments survive from a start with parallel spins.", "The band gap is direct, at Γ.", "Spin–orbit coupling changes the gap by at most a third, and on average narrows the direct gaps by under a third of the least one, so the bands are taken not to be inverted by it."]}, "run_times": {"relaxation_and_ground_state": ["The learned potential PET-MAD, first guess at the structure, which DFT may not use (8 atoms): 13 s on 4 vCPUs (AMD EPYC).", "r²SCAN+rVV10 single point, 6 runs (8 atoms): from 10 s (75 k-points, light settings) to 20 s (256 k-points) on 4 vCPUs (AMD EPYC), summing to 82 s.", "r²SCAN+rVV10 relaxation (8 atoms, 5×5×5 k-mesh, 4 steps): 11 s on 16 vCPUs (AMD EPYC).", "r²SCAN+rVV10 single point with band energies (8 atoms, 128 k-points, bands at 97 k-points): 17 s on 16 vCPUs (AMD EPYC).", "r²SCAN+rVV10 single point with band energies (8 atoms, 128 k-points, bands at 33 k-points): 23 s on 4 vCPUs (AMD EPYC).", "r²SCAN+rVV10+SOC single point with band energies, 2 runs (8 atoms, 75 k-points): 11 s (bands at 7 k-points) and 20 s (with a search for the band edges over many further k-points) on 16 vCPUs (AMD EPYC).", "Together these used 24 vCPU-minutes."]}}